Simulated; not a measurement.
{"formula": "HfTiMn", "space_group": "Imma", "property": "a calculation that gave no result", "of": {"calculation": "magnetocrystalline anisotropy", "settings": {"functional": "r2SCAN", "self-consistent": false}}, "method": {"name": "magnetocrystalline anisotropy, for the crystal as relaxed in r²SCAN", "program": "dft"}, "notes": ["The remaining notes are on the crystal's structure and ground state.", "r²SCAN can give a metal moments that are too large, or that the real one lacks, and can choose the wrong order.", "r²SCAN's large moments on Mn made several metals' volumes over 5% too large in our tests."], "structure": {"cell": {"a": 5.342, "b": 5.321, "c": 7.434}, "sites": [["Hf", "4e", 0, 0.25, 0.6219], ["Ti", "4a", 0, 0, 0], ["Mn", "4c", 0.25, 0.25, 0.25]], "relaxed_in": "r²SCAN", "starting_structure": "a calculated one from the Alexandria database"}, "ground_state": {"method": "r²SCAN", "program": "dft", "energy_above_hull_meV_per_atom": 33, "magnetic_order": "ferrimagnetic"}, "notes_on_the_results": {"notes": ["The anisotropy is not settled, since the spins' response to spin–orbit coupling comes out unstable. An unstable response may be the method's fault, or the calculated collinear order may be no minimum."]}, "run_times": {"this_calculation": ["r²SCAN single point with force-theorem magnetic anisotropy, stopped by an error, 3 runs (6 atoms, 7×7×7 k-mesh, spin-polarised): 22 to 50 s each on 16 vCPUs (AMD EPYC), summing to 1.8 min."]}}